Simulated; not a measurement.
{"formula": "MgCuAs", "space_group": "P4/nmm", "property": "doping limits", "method": {"name": "r²SCAN supercells of the charged native defects, at one k-point, corrected for their size, and set against HSE06's band edges", "program": "VASP 6.6.1, with our DFT code for the band edges and the permittivity, and pydefect 0.10.1 for the correction", "known_error": "Where two crystals' limits differed by 0.75 eV or more, the one with the lower value had reached the higher measured carrier density in 26 of 26 p-type pairs, mostly against three oxides, and 36 of 47 n-type ones, and in wide gaps the limits can be too hopeful by 0.7 eV or more."}, "notes": ["A limit is the Fermi level at which the first of these native defects costs nothing, and says nothing of whether a dopant dissolves or is shallow.", "The remaining notes are on the crystal's structure and ground state.", "A real form can lie above another if it is made at high pressure or temperature. DFT can also misrank two forms, as r²SCAN puts rutile above anatase, and hcp Co above bcc."], "caution": "The crystal's structure or ground state is in some doubt; see the notes after the results.", "structure": {"origin_choice": 2, "cell": {"a": 3.961, "c": 6.266}, "sites": [["Mg", "2c", 0.25, 0.25, 0.3209], ["Cu", "2a", 0.75, 0.25, 0], ["As", "2c", 0.25, 0.25, 0.7466]], "relaxed_in": "r²SCAN", "starting_structure": "a calculated one from the Materials Project"}, "values": {"host_band_gap_eV": 0.23, "p_type_limit_above_valence_band_eV": -1.11, "n_type_limit_below_conduction_band_eV": 0.48, "growth_for_these_limits": "the only one that competing phases leave"}, "ground_state": {"method": "r²SCAN", "program": "our DFT code", "energy_above_hull_meV_per_atom": 22, "magnetic_order": "none"}, "notes_on_the_results": {"notes": ["The limits are from vacancies of Mg, Cu and As; interstitial Mg, Cu and As; the antisites As on Mg, As on Cu, Mg on As, Mg on Cu, Cu on As and Cu on Mg. Net charges are in brackets, with any spin. With its electrons paired, each is taken at its usual charges, or, if it has none, at growing charges of both signs, up to one that is too great for it, and beyond 4 only as far as its ions' full charges lead. Unpaired electrons are tried where one of those states has a level for them. A listed state needn't be the defect's stable one anywhere in the gap, and at a high charge may include carriers that the host traps beside it. The supercell has 48 atoms, and its images lie 10.1 Å apart. There, at one mean-value k-point, away from Γ, VASP relaxed 71 defect structures with PBEsol, and then, with r²SCAN, each defect's best at each charge that it held. A relaxation stops, often at its first step in the second functional, once it is predicted to gain under 4 meV more in the first or 8 meV in the second, and that gain is counted. One that runs out of steps may have up to 50 meV left. The size correction (after Kumagai and Oba) uses a static permittivity of 22 to 26 by axis, from our DFT code's perturbation theory with r²SCAN. That functional gives this crystal a direct gap of only 0.12 eV, so the permittivity is a rough one, from a coarse k-mesh that avoids the points of high symmetry.", "Aligned by the mean electrostatic potential, HSE06's valence-band top lies 0.32 eV below r²SCAN's, and its conduction-band bottom 0.18 eV below r²SCAN's, whose gap is 0.10 eV with the supercell's settings. The chemical potentials are bounded by the crystal's competing phases, calculated in our DFT code with r²SCAN at 0 K. Any lower form of its own formula is ignored. These energies put the crystal 22 meV per atom above its competing phases of other formulas, which is within the functional's error, so it is taken as level with them, which narrows the chemical potentials' range or fixes them.", "p-type limit: −1.11 eV, counted from the valence-band top into the gap, and so inside the band. Only with the Fermi level there would Mg on Cu (+) cost nothing. This is with chemical potentials, counted from the elements at 0 K, of −1.28 eV for Mg, 0.00 eV for Cu and −0.06 eV for As, in equilibrium with elemental Cu, solid Mg₃As₂ from the Materials Project and solid MgAs₄ from the Materials Project.", "In that growth, with the Fermi level at the valence-band top, the formation energies, in the order in which the donors would pin it, are 1.11 eV for Mg on Cu (+), 1.46 eV for interstitial Cu (+), 3.24 eV for Cu on As (2+), 5.23 eV for interstitial As (3+), 1.82 eV for As on Mg (+), 5.60 eV for Mg on As (3+), 3.95 eV for interstitial Mg (2+), 4.15 eV for As on Cu (2+), 4.26 eV for interstitial As (2+, spin 1/2), 4.55 eV for Mg on As (2+, spin 1/2), 2.38 eV for Cu on As (+, spin 1/2), 2.40 eV for the As vacancy (+), 2.99 eV for As on Cu (+, spin 1/2), 3.13 eV for interstitial As (+) and 4.49 eV for Mg on As (+). Where a defect costs more at a greater charge, by these energies it never takes that charge with the Fermi level in the gap. Mg on Cu (+) has 4 As at 2.54 Å, 4 Cu at 2.81 Å and 4 Mg at 2.98 Å, where Cu had 4 As at 2.54 Å, 4 Cu at 2.80 Å and 4 Mg at 2.82 Å.", "n-type limit: 0.48 eV, counted from the conduction-band bottom into the gap. With the Fermi level there, the Cu vacancy (−) costs nothing. This is in the same growth.", "In that growth, with the Fermi level at the conduction-band bottom, the formation energies, in the order in which the acceptors would pin it, are −0.48 eV for the Cu vacancy (−), −0.39 eV for the Mg vacancy (2−), 0.13 eV for Cu on Mg (−), 3.50 eV for Cu on As (4−), 2.72 eV for Cu on As (3−, spin 1/2), 2.46 eV for Cu on As (2−, spin 1), 5.08 eV for Mg on As (3−), 2.33 eV for Cu on As (−, spin 1/2), 3.01 eV for interstitial As (−) and 4.34 eV for Mg on As (−). Where a defect costs more at a greater charge, by these energies it never takes that charge with the Fermi level in the gap. Around the Cu vacancy (−), its 4 nearest As (at first 2.54 Å away) move about 0.05 Å inwards, its 4 nearest Cu (at first 2.80 Å away) move about 0.05 Å outwards, and its 4 nearest Mg (at first 2.82 Å away) move about 0.15 Å inwards.", "The As vacancy (3+), the As vacancy (2+), As on Mg (3+), As on Mg (2+), As on Cu (4+), As on Cu (3+), Mg on As (5+), Mg on As (4+), Cu on As (4+) and Cu on As (3+) are left out, since each doesn't hold that charge here, and takes electrons from the valence band or from distant atoms. The As vacancy (3−), the As vacancy (−), the As vacancy (2−), interstitial As (3−), interstitial As (2−) and Mg on As (2−) are left out, since each doesn't hold that charge here, and gives electrons to the conduction band or to distant atoms. Whether a defect holds a charge was tested only in PBEsol or r²SCAN, so a state that is left out might be held with the Fermi level between r²SCAN's band edge and HSE06's. The p-type limit lies beyond r²SCAN's own band edge, so such a state could pin the Fermi level sooner. A hole or an electron in a wide orbital that is made of a band's own states is taken to move with that band's edge from r²SCAN to HSE06. The formation energies above include that change, which is 0.63 eV for interstitial As (3+), 0.32 eV for interstitial As (2+, spin 1/2), 0.63 eV for As on Cu (2+), 0.63 eV for Mg on As (3+), 0.63 eV for Cu on As (2+), −0.37 eV for Mg on As (−), −0.37 eV for Mg on As (3−), −0.18 eV for Cu on As (2−, spin 1) and −0.18 eV for Cu on As (3−, spin 1/2). Far inside a band, a charge state that wasn't calculated can form first. So may one that the defect doesn't hold at the band's edge. Such a limit can therefore be too hopeful, by up to about 1 eV.", "The remaining notes are on the crystal's structure and ground state.", "Another structure of this formula, in space group Pnma, lies 7 meV per atom below the crystal.", "In r²SCAN, a gap as narrow as this crystal's is often half the real one, or less."]}, "run_times": {"this_property": ["Our DFT code, r²SCAN single point (6 atoms, 96 k-points): 6 s on 4 vCPUs (AMD EPYC).", "Our DFT code, HSE06 single point with band energies, 2 runs (6 atoms, 245 k-points, bands at 5 k-points): 74 s to 1.7 min each on 16 vCPUs (AMD EPYC).", "Our DFT code, r²SCAN single point with band energies (6 atoms, 216 k-points, bands at 4 k-points): 7 s on 4 vCPUs (AMD EPYC).", "Our DFT code, r²SCAN DFPT permittivity and Born charges with their ground state (6 atoms, 108 k-points): 3.4 min on 4 vCPUs (AMD EPYC).", "Our DFT code, r²SCAN DFPT Γ-point phonons with their ground state (6 atoms, 108 k-points): 4.2 min on 4 vCPUs (AMD EPYC).", "pydefect, finite-size charge corrections, 99 runs: 2 to 4 s each on 4 vCPUs, summing to 3.7 min.", "Its runs, timed or not, include those on the perfect crystal, and any on an element, but not those behind its hull of competing phases."]}}